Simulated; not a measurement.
{"formula": "Cs2NbI2Br4", "space_group": "I4/mmm", "property": "effective masses", "method": {"name": "r²SCAN+rVV10 without spin–orbit coupling or phonons, as the bare bands' conductivity masses, averaged over each edge's carriers at 300 K", "program": "The DFT code and BoltzTraP2 26.3.1", "known_error": "We have no test on magnets, whose masses depend strongly on the functional."}, "notes": ["A carrier's mass is the harmonic mean over directions.", "The distance to the next band is the least at one k-point, among the states within 0.1 eV of the edge.", "The masses are averaged over magnetic domains.", "A density-of-states mass is that of one band with both spins which would hold as many carriers.", "Spin–orbit coupling on its heavy atoms can change the masses markedly.", "The moments are held in their order, which a real crystal may have lost at 300 K. Another order, even of nearly the same energy, can halve or double a heavy mass.", "Coordinates of k are in the reciprocal axes of the conventional cell.", "The remaining notes are on the crystal's structure and ground state.", "Without a U, the gap in r²SCAN+rVV10 of a compound with moments on an open d shell can be several times too narrow.", "r²SCAN+rVV10 can choose the wrong magnetic order, or give one to a crystal that really has none."], "caution": "Some of these results are doubtful; see the notes after them.", "structure": {"cell": {"a": 7.789, "c": 10.99}, "sites": [["Cs", "4d", 0, 0.5, 0.25], ["Nb", "2a", 0, 0, 0], ["I", "4e", 0, 0, 0.2569], ["Br", "8h", 0.2339, 0.2339, 0]], "relaxed_in": "r²SCAN+rVV10", "starting_structure": "a calculated one from the Alexandria database"}, "values": {"electron_mass_mₑ": 1.9, "electron_masses_by_direction_mₑ": {"in the ab plane": 2.5, "along c": 1.3}, "electron_density_of_states_mass_mₑ": 1.2, "effective_density_of_conduction_states_at_300_K_per_cm3": 3.4e+19, "conduction_bottom_at": "Γ", "distance_to_the_next_conduction_band_of_its_spin_eV": 0.05, "distance_to_the_conduction_bottom_of_the_other_spin_eV": 0.47, "hole_mass_mₑ": 1.6, "hole_masses_by_direction_mₑ": {"in the ab plane": 1.7, "along c": 1.4}, "hole_density_of_states_mass_mₑ": 0.99, "effective_density_of_valence_states_at_300_K_per_cm3": 2.5e+19, "valence_top_at": "zone-boundary point k = (0, 0, 1)", "distance_to_the_next_valence_band_of_its_spin_eV": 1.77, "distance_to_the_valence_top_of_the_other_spin_eV": 1.28}, "ground_state": {"method": "r²SCAN+rVV10", "program": "dft", "energy_above_hull_meV_per_atom": 4, "magnetic_order": "ferromagnetic", "kind_of_order_is_decided_in_this_method": false}, "notes_on_the_results": {"notes": ["The gap of these bands, 0.12 eV, is well under HSE06's, 1.10, so their edges may be other states than the real ones, or have other shapes.", "The remaining notes are on the crystal's structure and ground state.", "The magnetic order is undecided, since the lowest states are too close to rank with confidence.", "A distortion to a lower symmetry shifts atoms by up to 0.01 Å, which is averaged out in the structure that is given."]}, "run_times": {"this_property": ["r²SCAN+rVV10 single point with band energies, 5 runs (9 atoms, 5×5×5 k-mesh, spin-polarised): from 9 s (bands at 38 k-points) to 38 s (bands at 320 k-points) on 16 vCPUs, summing to 97 s.", "BoltzTraP2, band interpolation and Boltzmann transport (9 atoms, 4 bands, 380 irreducible k-points): 6 s on 4 vCPUs (AMD EPYC).", "Together these used 26 vCPU-minutes."]}}